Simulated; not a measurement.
{"formula": "Hg3TeS2", "space_group": "Cc", "property": "surface energy and work function", "of": {"face": "(0 1 0)", "termination": "HgTeS, with Hg at 0.27 Å beneath it as cut"}, "method": {"name": "r²SCAN+rVV10 on a slab", "program": "dft"}, "notes": ["The cut breaks 3.8 Hg–S (2.58 Å) and 3.8 Hg–Te (2.83 Å) bonds per nm², for the two new faces together.", "The slab is bare and stoichiometric. A learned potential (PET-OMat) chose its cut and starting positions, from which r²SCAN+rVV10 relaxed it.", "The values leave out spin–orbit coupling."], "caution": "Some of these results are doubtful; see the notes after them.", "values": {"surface_energy_J_per_m2": null, "work_function_eV": null}, "structure": {"cell": {"a": 7.459, "b": 12.968, "c": 7.46, "beta": 109.43}, "sites": [["Hg", "4a", 0, 0.0798, 0], ["Hg", "4a", 0.0254, 0.2373, 0.5075], ["Hg", "4a", 0.0299, 0.3971, 0.0336], ["Te", "4a", 0.3967, 0.0842, 0.1377], ["S", "4a", 0.3907, 0.2595, 0.6401], ["S", "4a", 0.392, 0.4174, 0.1359]], "relaxed_in": "r²SCAN+rVV10", "starting_structure": "a calculated one from the Alexandria database", "slab": {"atoms": 24, "thickness_A": 13.0, "surface_cell": {"a": 7.46, "b": 7.46, "gamma": 70.6}}}, "ground_state": {"method": "r²SCAN+rVV10", "program": "dft", "energy_above_hull_meV_per_atom": 43, "magnetic_order": "none"}, "notes_on_the_results": {"notes": ["More than 3.5 Å below the face, neighbouring atoms move 0.5 Å against each other as the slab relaxes, so it may no longer be a piece of this crystal. So its figures are unreliable, and none is given as a value.", "The remaining notes are on the crystal's structure and ground state.", "The ground state's bands, in r²SCAN+rVV10, touch or overlap only slightly, and that functional can close a real gap."], "on_the_method": {"known_error": "None applies, since it gives no value."}}, "run_times": {"this_property": ["The learned potential PET-OMat, first guess at the structure, which DFT may not use (12 atoms): 10 s on 4 vCPUs (AMD EPYC).", "The learned potential PET-OMat, screening and relaxations of candidate slabs, 3 runs (at most 112 atoms): from 66 s (1 face) to 5.8 min (14 faces) on 16 vCPUs, summing to 8.5 min.", "r²SCAN+rVV10 relaxation in a fixed cell, 5 runs (cell with vacuum): from 80 s (24 atoms, 25 k-points, 7 steps) to 4.9 min (48 atoms, 15 k-points, 11 steps) on 16 vCPUs (AMD EPYC), summing to 12 min.", "r²SCAN+rVV10 single point, 8 runs: from 42 s (12 atoms, 640 k-points) to 3.1 min (48 atoms, 40 k-points, cell with vacuum) on 16 vCPUs (AMD EPYC), summing to 14 min.", "r²SCAN+rVV10 single point (12 atoms, 640 k-points): 5 s on one H100 GPU.", "r²SCAN+rVV10 single point with band energies, 2 runs (cell with vacuum): 2.1 min (24 atoms, 64 k-points, bands at 20 k-points) and 4.1 min (48 atoms, 40 k-points, bands at 17 k-points) on 16 vCPUs (AMD EPYC).", "Together these used 11 vCPU-hours and 5 s of an H100.", "These runs were for 5 cuts of its faces together."]}}